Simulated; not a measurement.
{"formula": "Cr3Pd12Ga", "space_group": "P4/mmm", "property": "relaxed structure and formation energy", "method": {"name": "r²SCAN", "program": "dft", "known_error": "On magnetic metals in our tests, it missed measured formation enthalpies by 0.08 eV per atom and volumes by 2% on average. Its competing phases and elements may have used any of our builds. Put on one zero, their energies agreed within 0.13 meV per atom in nine of ten, but about one magnetic run in fifty ended in another state."}, "notes": ["A learned potential took the relaxation's first steps, and DFT finished it. No distortion of lower symmetry was looked for, except any that an order of spins or orbitals brings, so the crystal may be unstable against one.", "The hull is built from a list of measured and predicted phases of these elements, in the same method. Most of those were relaxed by a learned potential and then loosely by DFT, which in a few left the potential's cell as it was.", "In our tests the cohesive energies of 22 transition metals missed by 0.4 eV per atom on average, and a compound carries its elements' errors in proportion.", "The states at the Fermi level are averaged over about 0.1 eV.", "A label such as Cr1 counts that element's sites, in the structure's order.", "Our list of phases has no other structure of this formula, so none was compared.", "r²SCAN puts the magnetic metals Cr, Fe and Co too low in energy beside many of their compounds, so one that has been made can seem unstable, most of all where that element is among its competing phases. In our tests, the formation energies of CoSb, Co₂P, Zr₂Co, HfCo₂, FeGe, FeSi and Cr₃Si lay about 0.1 to 0.2 eV per atom above measured ones, but those of Pt's alloys with Cr or Fe (CrPt₃, FePt, FePt₃ and Fe₃Pt) lay about as far below.", "r²SCAN can give a metal moments that are too large, or that the real one lacks, and can choose the wrong order."], "structure": {"cell": {"a": 3.899, "c": 15.481}, "sites": [["Cr", "1a", 0, 0, 0], ["Cr", "2g", 0, 0, 0.2503], ["Pd", "1c", 0.5, 0.5, 0], ["Pd", "1d", 0.5, 0.5, 0.5], ["Pd", "2h", 0.5, 0.5, 0.2505], ["Pd", "4i", 0, 0.5, 0.1253], ["Pd", "4i", 0, 0.5, 0.3762], ["Ga", "1b", 0, 0, 0.5]], "relaxed_in": "r²SCAN", "before_relaxation": {"source": "a calculated one from the Alexandria database", "space_group": "P4/mmm", "cell": {"a": 3.914, "c": 15.593}, "sites": [["Cr", "1a", 0, 0, 0], ["Cr", "2g", 0, 0, 0.2489], ["Pd", "1c", 0.5, 0.5, 0], ["Pd", "1d", 0.5, 0.5, 0.5], ["Pd", "2h", 0.5, 0.5, 0.2498], ["Pd", "4i", 0, 0.5, 0.1249], ["Pd", "4i", 0, 0.5, 0.3742], ["Ga", "1b", 0, 0, 0.5]]}}, "values": {"formation_energy_eV_per_atom": -0.234, "energy_above_hull_meV_per_atom": 13, "cohesive_energy_eV_per_atom": 4.14, "band_gap_eV": 0.0, "states_at_fermi_level_per_eV_per_atom": 1.18, "unenhanced_sommerfeld_coefficient_mJ_per_K2_per_mol_of_atoms": 2.79, "density_g_per_cm3": 10.6, "volume_Å3_per_atom": 14.71, "magnetic_order": "antiferromagnetic", "kind_of_order_is_decided_in_this_method": true, "net_moment_μB_per_formula_unit": 0.0, "dimensions_of_bonding": 3, "is_polar": false, "nearest_neighbours_Å": {"Pd–Ga": 2.73, "Pd–Pd": 2.73, "Cr–Pd": 2.75}, "neighbours": {"Cr1 and Cr2": "12 Pd at 2.75 to 2.76 Å [cuboctahedron]", "Pd1, Pd3 and Pd4": "8 Pd at 2.75 to 2.76 Å and 4 Cr at 2.75 to 2.76 Å [cuboctahedron]", "Pd2": "8 Pd at 2.73 Å and 4 Ga at 2.76 Å [cuboctahedron]", "Pd5": "8 Pd (2 at 2.73, 2 at 2.75 and 4 at 2.76 Å), 2 Ga at 2.73 Å and 2 Cr at 2.76 Å [cuboctahedron]", "Ga": "12 Pd (8 at 2.73 and 4 at 2.76 Å) [cuboctahedron]"}, "shortest_distances_of_other_pairs_Å": {"Cr–Ga": 3.87, "Cr–Cr": 3.87, "Ga–Ga": 3.9}, "lowest_mixture_of_other_formulas": [{"formula": "CrPd3", "space_group": "Pm-3m", "share_of_atoms": 0.75, "formation_energy_eV_per_atom": -0.161, "structure_is_from": "the Materials Project"}, {"formula": "Pd13Ga5", "space_group": "C2/m", "share_of_atoms": 0.188, "formation_energy_eV_per_atom": -0.558, "structure_is_from": "the Materials Project"}, {"formula": "Pd5Ga", "space_group": "Pnma", "share_of_atoms": 0.062, "formation_energy_eV_per_atom": -0.351, "structure_is_by_analogy": true}], "energy_above_that_mixture_meV_per_atom": 13}, "notes_on_the_results": {"notes": ["The formation energy is relative to antiferromagnetic bcc Cr, fcc Pd (ferromagnetic in r²SCAN, unlike the real metal; the moments lower that metal by about 10 meV per Pd atom) and α-Ga."]}, "run_times": {"relaxation_and_ground_state": ["The learned potential PET-OMat, first guess at the structure, which DFT may not use (16 atoms): 8 s on 4 vCPUs (Intel Xeon).", "r²SCAN single point, 3 runs (16 atoms, spin-polarised): from 21 s (36 k-points) to 46 s (196 k-points, light settings) on 4 vCPUs, summing to 1.8 min.", "r²SCAN single point, 16 runs (spin-polarised): from 7 s (16 atoms, 243 k-points, light settings) to 97 s (32 atoms, 128 k-points, light settings) on 16 vCPUs, summing to 8.1 min.", "r²SCAN relaxation, 2 runs (16 atoms, spin-polarised, 4 steps): 14 s (196 k-points) and 70 s (864 k-points) on 16 vCPUs.", "r²SCAN single point with band energies (32 atoms, 384 k-points, bands at 69 k-points, spin-polarised): 3.8 min on 16 vCPUs (AMD EPYC).", "Together these used 3.7 vCPU-hours."]}}